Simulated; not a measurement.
{"formula": "SrPdZn2", "space_group": "R-3m", "property": "plasma frequency and Fermi velocity", "method": {"name": "r²SCAN", "program": "The DFT code and BoltzTraP2 26.3.1", "known_error": "In our tests on 28 metals, its plasma frequencies missed the measured ones by 13% in the median and were mostly too high, most of all in the magnets Fe and FeSn, at 1.7 and 2.6 times the measured."}, "notes": ["BoltzTraP2 interpolated the bands from 638 irreducible k-points. The sums over the Fermi surface are at 300 K, without spin–orbit coupling. The plasma frequency is Drude's, unscreened. All electrons are taken to have one mean free path λ, which isn't calculated. Correlations that make electrons heavier are left out."], "structure": {"cell": {"a": 4.372, "c": 16.145}, "sites": [["Sr", "3a", 0, 0, 0], ["Pd", "3b", 0, 0, 0.5], ["Zn", "6c", 0, 0, 0.1957]], "relaxed_in": "r²SCAN", "starting_structure": "a calculated one from the Alexandria database"}, "values": {"plasma_frequency_eV": 5.56, "rms_fermi_velocity_1e5_m_per_s": 7.61, "resistivity_times_mean_free_path_1e-16_ohm_m2": 13.2, "lowest_plasma_frequency_eV": 3.08, "highest_plasma_frequency_eV": 6.45, "resistivity_times_mean_free_path_along_best_axis_1e-16_ohm_m2": 10.2, "resistivity_times_mean_free_path_along_worst_axis_1e-16_ohm_m2": 31.0}, "ground_state": {"method": "r²SCAN", "program": "dft", "energy_above_hull_meV_per_atom": 17, "magnetic_order": "none"}, "notes_on_the_results": {"notes": ["The plasma frequency is 6.45 eV in the ab plane and 3.08 along c, with a root mean square of 5.56. On their own k-mesh, these sums have 0.45 states per eV and atom at the Fermi level.", "The resistivity times λ is 10.2 × 10⁻¹⁶ Ω m² in the ab plane and 31.0 along c, with a harmonic mean of 13.2."]}, "run_times": {"this_property": ["r²SCAN single point with band energies, 4 runs (4 atoms, 675 k-points): from 12 s (bands at 320 k-points) to 19 s (bands at 264 k-points) on 4 vCPUs, summing to 57 s.", "r²SCAN single point with band energies (4 atoms, 675 k-points, bands at 638 k-points): 31 s on 16 vCPUs (Intel Xeon).", "BoltzTraP2, band interpolation and Boltzmann transport, 3 runs (4 atoms, 3 bands): from 8 s (264 irreducible k-points) to 11 s (638 irreducible k-points) on 4 vCPUs (AMD EPYC), summing to 28 s.", "Together these used 14 vCPU-minutes."]}}